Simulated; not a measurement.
{"formula": "Ba3CaFe2O9", "space_group": "P6_3/mmc", "property": "magnetic ordering temperature, exchange couplings and magnons", "method": {"name": "r²SCAN+U (U = 2.5 eV on Fe) fit to collinear orders' energies, with a classical Monte Carlo", "program": "The DFT code and UppASD 6.0.2", "known_error": "On oxides and fluorides with a U it was mostly too low, and came within a quarter of the measured ordering temperature for 7 of 9 in our first test but only 1 of 11 in a second, where it gave 0.1 to 2 times the measured one, and it was far too high for a ferromagnetic iodide."}, "notes": ["The couplings are from the energies of collinear orders, with the relaxed crystal held. 9 runs were made, in cells of up to 60 atoms. The k-meshes have 12 to 32 points.", "The magnons are from linear spin-wave theory without anisotropy.", "The Curie–Weiss temperature is much rougher than an ordering temperature, and can have the wrong sign where couplings compete.", "A coupling's neighbours are the number of such pairs that an atom of its first site has, on average.", "With the same couplings, quantum spins S would have mean-field and Curie–Weiss temperatures (S + 1)/S times as large as these classical ones.", "With a U the couplings and magnons may still be too strong. Classical spins order too low, which can hide that in the temperature.", "The remaining notes are on the crystal's structure and ground state.", "In our tests on oxides, the gap in r²SCAN with a U missed measured ones by 0.5 eV on average, and was about as often too wide as too narrow.", "r²SCAN+U can choose the wrong magnetic order, or give one to a crystal that really has none."], "structure": {"cell": {"a": 5.798, "c": 14.208}, "sites": [["Ba", "2b", 0, 0, 0.25], ["Ba", "4f", "1/3", "2/3", 0.092], ["Ca", "2a", 0, 0, 0], ["Fe", "4f", "1/3", "2/3", 0.6584], ["O", "6h", 0.5237, 0.0474, 0.25], ["O", "12k", 0.1821, 0.3642, 0.5918]], "relaxed_in": "r²SCAN+U (U = 2.5 eV on Fe)", "starting_structure": "a guess, made by putting other elements into another crystal's structure, and relaxing or resizing it with learned potentials"}, "values": {"neel_temperature_K": 21, "mean_field_temperature_K": 52, "curie_weiss_temperature_K": -80, "model_keeps_the_order": true, "magnon_bandwidth_meV": 11, "fastest_magnon_speed_km_per_s": 6.1, "slowest_magnon_speed_km_per_s": 1.2, "mean_spins_with_what_they_induce_μB": {"Fe": 3.0}, "chief_couplings": [{"pair": "Fe–Fe", "distance_Å": 2.6, "neighbours": 1, "spins": "opposed", "J_meV": -7.14}, {"pair": "Fe–Fe", "distance_Å": 5.61, "neighbours": 3, "spins": "opposed", "J_meV": -2.89}, {"pair": "Fe–Fe", "distance_Å": 5.8, "neighbours": 6, "spins": "parallel", "J_meV": -0.61}, {"pair": "Fe–Fe", "distance_Å": 6.36, "neighbours": 6, "spins": "opposed", "J_meV": -0.2}]}, "ground_state": {"method": "r²SCAN+U", "program": "dft", "energy_above_hull_meV_per_atom": 0, "magnetic_order": "antiferromagnetic"}, "notes_on_the_results": {"notes": ["They are fitted to E = −Σ J e·e over pairs of unit vectors, so a positive J favours parallel spins. There are 4 couplings, out to 6.4 Å, which take in those of longer bonds. The fit misses the energies by 0.12 meV per spin, where those energies span 17 meV per spin.", "All of one atom's couplings add up to: Fe +13.4 meV. In such a sum each counts as positive where it favours this order. In the model, parallel spins lie 17 meV per spin above this order, with the structure held.", "In the model this order is stable against every small turn, so no spiral, canting or other order lies lower."]}, "run_times": {"this_property": ["r²SCAN+U single point, 4 runs (30 atoms, 32 k-points, spin-polarised): 21 to 48 s each on 4 vCPUs (AMD EPYC), summing to 2.4 min.", "r²SCAN+U single point, 5 runs (60 atoms, 12 k-points, spin-polarised): 18 to 22 s each on 16 vCPUs (AMD EPYC), summing to 1.7 min.", "UppASD, classical Heisenberg Monte Carlo temperature scan with the model's ground state and spin waves (4 spins and 32 couplings per cell, supercells of some thousands of spins): 23 s on 16 vCPUs (AMD EPYC).", "Together these used 43 vCPU-minutes."]}}